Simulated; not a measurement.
{"formula": "CsAl(SO4)2", "space_group": "P-3m1", "property": "electronic permittivity and Born charges", "method": {"name": "HSE06 perturbation theory, with the ions held, on the structure from r²SCAN", "program": "dft", "known_error": "In our tests of HSE06 on 19 crystals without moments, the electronic permittivity was typically 2% from the measured one, and at worst 35% too low."}, "notes": ["The indices and the reflectance, at normal incidence, hold well below the gap and above the vibrations, and the polarisability is by Clausius and Mossotti's relation. A single permittivity is a mean over directions, and the single index and the reflectance follow from the mean electronic permittivity. The principal indices are listed lowest first, and the birefringence is their spread.", "Tensors have x along a and y in the plane of a and b, and a Born tensor is that of the atom at its site's listed position, with a row for each direction of the field. An element's sites are numbered in the structure's order.", "The remaining notes are on the crystal's structure and ground state.", "The gap in r²SCAN is typically 20 to 30% too narrow, by our tests."], "caution": "Some of these results are doubtful; see the notes after them.", "values": {"electronic_permittivity": 2.26, "refractive_index": 1.5, "principal_refractive_indices": [1.502, 1.502, 1.502], "birefringence": 0.001, "reflectance_below_the_gap": 0.04, "electronic_polarisability_Å3_per_formula_unit": 13.1, "electronic_permittivity_tensor": [[2.26, 0, 0], [0, 2.26, 0], [0, 0, 2.26]], "born_charges_e": [{"site": "Cs", "mean": 1.33, "tensor": [[1.31, 0, 0], [0, 1.31, 0], [0, 0, 1.38]]}, {"site": "Al", "mean": 3.69, "tensor": [[3.87, 0, 0], [0, 3.87, 0], [0, 0, 3.31]]}, {"site": "S", "mean": 3.73, "tensor": [[3.79, 0, 0], [0, 3.79, 0], [0, 0, 3.62]]}, {"site": "O1", "mean": -1.34, "tensor": [[-1.0, 0, 0], [0, -1.0, 0], [0, 0, -2.01]]}, {"site": "O2", "mean": -1.63, "tensor": [[-2.22, 0.75, 0.64], [0.75, -1.36, -0.37], [0.61, -0.35, -1.32]]}]}, "structure": {"cell": {"a": 5.01, "c": 8.535}, "sites": [["Cs", "1a", 0, 0, 0], ["Al", "1b", 0, 0, 0.5], ["S", "2d", "1/3", "2/3", 0.3111], ["O", "2d", "1/3", "2/3", 0.1412], ["O", "6i", 0.1731, 0.8269, 0.3687]], "relaxed_in": "r²SCAN", "starting_structure": "a calculated one from the Materials Cloud three-dimensional crystals database, as copied in the data set Massive Atomic Diversity"}, "ground_state": {"method": "r²SCAN", "program": "dft", "energy_above_hull_meV_per_atom": 31, "magnetic_order": "none"}, "notes_on_the_results": {"notes": ["The structure's stability wasn't tested in HSE06. In r²SCAN a vibration at Γ is imaginary, at 135i cm⁻¹.", "The remaining notes are on the crystal's structure and ground state.", "The crystal lies 31 meV per atom above another structure of this formula, one from OQMD in space group P-3."]}, "run_times": {"this_property": ["HSE06 single point (12 atoms, 18 k-points): 6 s on 16 vCPUs (Intel Xeon).", "HSE06 DFPT permittivity and Born charges with their ground state (12 atoms, 18 k-points, further k-points of its own for the field's response): 42 s on 16 vCPUs (Intel Xeon).", "Together these used 13 vCPU-minutes."]}}